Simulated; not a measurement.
{"formula": "Li4CuO3", "space_group": "Cc", "property": "magnetic ground state among collinear orders", "method": {"name": "r²SCAN", "program": "dft", "known_error": "On insulators without a U in our tests, it told rightly whether a magnet has a net moment or is an antiferromagnet in 124 of 135, missed measured ordered moments by 0.4 μB on average, and gave an order to 9 of 22 that really have none. Its competing phases and elements may have used any of our builds. Put on one zero, their energies agreed within 0.13 meV per atom in nine of ten, but about one magnetic run in fifty ended in another state."}, "notes": ["The moments are spins alone, and a site's is that within a sphere whose radius is about 0.4 of its atom's shortest bond.", "A label such as O1 counts that element's sites, in the structure's order."], "caution": "Some of these results are doubtful; see the notes after them.", "values": {"magnetic_order": "antiferromagnetic", "kind_of_order_is_decided_in_this_method": true, "net_moment_μB_per_formula_unit": 0.0, "site_moments_μB": {"Cu": [0.56, -0.56], "O1": [0.09, -0.09], "O2": [0.1, -0.1], "O3": [0.15, -0.15]}, "list_of_orders": [{"order": "spins opposed in none of the Cu–Cu pairs at 3.60 Å, none at 4.94 Å and all at 5.07 Å", "energy_meV_per_magnetic_atom": -2.8}, {"order": "the ground state's order (spins opposed in half of the Cu–Cu pairs at 3.60 Å, all at 4.94 Å and none at 5.07 Å)", "energy_meV_per_magnetic_atom": -2.8}, {"order": "spins opposed in all of the Cu–Cu pairs at 3.60 Å, all at 4.94 Å and half at 5.07 Å", "energy_meV_per_magnetic_atom": -2.3}, {"order": "spins opposed in all of the Cu–Cu pairs at 3.60 Å, none at 4.94 Å and all at 5.07 Å", "energy_meV_per_magnetic_atom": -1.7}, {"order": "parallel spins", "energy_meV_per_magnetic_atom": 0}]}, "structure": {"cell": {"a": 9.964, "b": 4.94, "c": 6.757, "beta": 111.01}, "sites": [["Li", "4a", 0, 0.1388, 0], ["Li", "4a", 0.1117, 0.3492, 0.7128], ["Li", "4a", 0.1834, 0.216, 0.4093], ["Li", "4a", 0.2535, 0.3457, 0.0975], ["Cu", "4a", 0.3689, 0.1245, 0.8212], ["O", "4a", 0.0513, 0.493, 0.9321], ["O", "4a", 0.1831, 0.0035, 0.663], ["O", "4a", 0.3182, 0.4786, 0.8725]], "relaxed_in": "r²SCAN", "starting_structure": "a calculated one from the Alexandria database"}, "ground_state": {"method": "r²SCAN", "program": "dft", "energy_above_hull_meV_per_atom": 75}, "notes_on_the_results": {"notes": ["By their coarse meshes of k-points, the list's energies can be several meV off.", "Spins are opposed in half of the Cu–Cu pairs at 3.60 Å and in all at 4.94 Å. The spins form (1 1 −1) layers 1.0 to 2.9 Å apart, two up and two down.", "This is the lowest state found from ten collinear starts. The list's distances and energies, per Cu, are from rougher runs with fewer k-points, on the structure relaxed from parallel spins. With the full k-points, and relaxed only where that promised a gain, this state lies 2.8 meV per Cu below parallel spins. Relaxing this order promised next to no gain, so its structure is the one to which the parallel start relaxed. The list leaves out further states, from −0.8 up.", "Without a U, the gap in r²SCAN of a compound with moments on an open d shell can be several times too narrow."]}}